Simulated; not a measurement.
{"formula": "CuIn2Se4", "space_group": "I-4", "property": "plasma frequency and Fermi velocity", "method": {"name": "r²SCAN+rVV10", "program": "The DFT code and BoltzTraP2 26.3.1", "known_error": "In our tests on 28 metals, its plasma frequencies missed the measured ones by 13% in the median and were mostly too high, most of all in the magnets Fe and FeSn, at 1.7 and 2.6 times the measured."}, "notes": ["BoltzTraP2 interpolated the bands from 168 irreducible k-points. The sums over the Fermi surface are at 300 K, without spin–orbit coupling. The plasma frequency is Drude's, unscreened. All electrons are taken to have one mean free path λ, which isn't calculated. Correlations that make electrons heavier are left out."], "values": {"plasma_frequency_eV": 2.57, "rms_fermi_velocity_1e5_m_per_s": 3.15, "resistivity_times_mean_free_path_1e-16_ohm_m2": 24.6, "lowest_plasma_frequency_eV": 2.54, "highest_plasma_frequency_eV": 2.58, "resistivity_times_mean_free_path_along_best_axis_1e-16_ohm_m2": 24.4, "resistivity_times_mean_free_path_along_worst_axis_1e-16_ohm_m2": 25.1}, "structure": {"cell": {"a": 5.619, "c": 11.417}, "sites": [["Cu", "2a", 0, 0, 0], ["In", "2b", 0, 0, 0.5], ["In", "2c", 0, 0.5, 0.25], ["Se", "8g", 0.2053, 0.2616, 0.8697]], "relaxed_in": "r²SCAN+rVV10", "starting_structure": "a calculated one from the Materials Project"}, "ground_state": {"method": "r²SCAN+rVV10", "program": "dft", "energy_above_hull_meV_per_atom": 52, "magnetic_order": "none"}, "notes_on_the_results": {"notes": ["The plasma frequency is 2.58 eV in the ab plane and 2.54 along c, with a root mean square of 2.57. On their own k-mesh, these sums have 0.65 states per eV and atom at the Fermi level.", "The resistivity times λ is 24.4 × 10⁻¹⁶ Ω m² in the ab plane and 25.1 along c, with a harmonic mean of 24.6."]}, "run_times": {"this_property": ["r²SCAN+rVV10 single point with band energies (7 atoms, 245 k-points, bands at 67 k-points): 25 s on 4 vCPUs (AMD EPYC).", "r²SCAN+rVV10 single point with band energies, 2 runs (7 atoms, 245 k-points): 13 s (bands at 168 k-points) and 23 s (bands at 320 k-points) on 16 vCPUs (AMD EPYC).", "BoltzTraP2, band interpolation and Boltzmann transport, 2 runs (7 atoms, 3 bands): 2 s (67 irreducible k-points) and 2 s (168 irreducible k-points) on 4 vCPUs (AMD EPYC).", "Together these used 12 vCPU-minutes."]}}